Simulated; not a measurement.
{"formula": "SrRu2Al9", "space_group": "P6/mmm", "property": "Mössbauer parameters", "of": {"nucleus": "99Ru"}, "method": {"name": "r²SCAN", "program": "dft", "known_error": "In our tests its isomer shifts missed 11 measured ones by 0.06 mm/s on average, of a range of 1.9."}, "notes": ["The parameters are for atoms at rest. Velocities are for the γ ray of 89.4 keV. The coupling is eQVzz, for the excited level's tabulated quadrupole moment Q of +231 mb (Stone, IAEA, INDC(NDS)-0833, 2021).", "The isomer shift is against Ru metal, from the density at the nucleus by a straight line that is fitted to the measured shifts of 11 sites. Four of those are complex ions, which we calculated in salts of our own choice. We haven't compared this nucleus's calculated couplings with measured ones."], "caution": "Some of these results are doubtful; see the notes after them.", "values": {"sites": {"Ru": {"isomer_shift_mm_per_s": -0.12, "quadrupole_coupling_mm_per_s": 0.33, "Vzz_1e21_V_per_m2": 4.29, "asymmetry": 0, "Vzz_axis": "along c"}}}, "structure": {"cell": {"a": 8.172, "c": 3.921}, "sites": [["Sr", "1a", 0, 0, 0], ["Ru", "2c", "1/3", "2/3", 0], ["Al", "3f", 0.5, 0, 0], ["Al", "6m", 0.2119, 0.4238, 0.5]], "relaxed_in": "r²SCAN", "starting_structure": "a calculated one from the Alexandria database"}, "ground_state": {"method": "r²SCAN", "program": "dft", "energy_above_hull_meV_per_atom": 50, "magnetic_order": "none"}, "notes_on_the_results": {"notes": ["At Ru, a coarser mesh of k-points changes the quadrupole coupling by 0.02 mm/s.", "By Löwdin's projections, Ru's d orbitals hold 7.79 electrons, and dxy + dx²−y² − (dxz + dyz)/2 − dz² is −0.02, with z along the axis of Vzz. These counts move charge from anions to cations, so they compare only between sites with like neighbours, and to about 0.03 electron. A positive imbalance makes Vzz more positive, but uneven p orbitals, which aren't counted, often outweigh it."]}, "run_times": {"this_property": ["r²SCAN single point with electric field gradients (12 atoms, 1,024 k-points): 6 s on 16 vCPUs (AMD EPYC).", "r²SCAN single point with electric field gradients (12 atoms, 468 k-points): 13 s on 4 vCPUs (AMD EPYC).", "r²SCAN single point (12 atoms, 468 k-points): 18 s on 4 vCPUs (AMD EPYC).", "Together these used 3.7 vCPU-minutes."]}}